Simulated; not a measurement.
{"formula": "SrNd2Al2O7", "space_group": "I4/mmm", "property": "refractive index and optical absorption", "method": {"name": "r²SCAN by independent particles, moved to HSE06's gap, without excitons, local fields, phonons or spin–orbit coupling", "program": "our DFT code", "known_error": "We have no test with 4f electrons held in the core, and in our tests on 54 other crystals with direct gaps over 1.2 eV, it missed the refractive index measured below the gap by 3% on average."}, "notes": ["The 4f electrons of Nd are held in the core, so every transition from or to them is missing, and the real crystal can absorb light below these onsets.", "Coordinates of k are in the reciprocal axes of the conventional cell.", "The remaining notes are on the crystal's structure and ground state.", "Nd is calculated as trivalent, with its 4f electrons held in the core, so their moment and levels are left out. Its PAW file is pslibrary's, regenerated with an added f projector that was set by agreement with VASP.", "The gap in r²SCAN is usually too narrow, but the 4f levels that are left out, above all Pr's and Tb's, can really lie inside a wide gap, and make the real one narrower still."], "structure": {"cell": {"a": 3.725, "c": 20.225}, "sites": [["Sr", "2a", 0, 0, 0], ["Nd", "4e", 0, 0, 0.1806], ["Al", "4e", 0, 0, 0.4084], ["O", "2b", 0, 0, 0.5], ["O", "4e", 0, 0, 0.2984], ["O", "8g", 0, 0.5, 0.1013]], "relaxed_in": "r²SCAN", "starting_structure": "a calculated one, made by putting other elements into a structure from the Materials Project or the Crystallography Open Database and relaxing it with the learned potential PET-OMat"}, "values": {"refractive_index_at_long_wavelengths": 1.94, "electronic_permittivity": 3.78, "refractive_index_at_589_nm": 1.97, "refractive_index_at_589_nm_by_polarisation": {"across c": 1.96, "along c": 1.99}, "birefringence_at_long_wavelengths": 0.031, "birefringence_at_589_nm": 0.032, "abbe_number": 50, "onset_of_direct_absorption_at_1_per_μm_eV": 6.11, "onset_above_band_gap_eV": 1.38, "onset_of_direct_absorption_at_10_per_μm_eV": 6.8, "direct_absorption_at_589_nm_per_μm": 0, "efficiency_of_an_ideal_solar_cell_0.5_μm_thick_by_direct_absorption_percent": 0.0}, "ground_state": {"method": "r²SCAN", "program": "our DFT code", "energy_above_hull_meV_per_atom": 0, "magnetic_order_without_4f_moments": "none"}, "notes_on_the_results": {"notes": ["Every transition is moved up by 0.97 eV, which makes the least direct gap 5.12 eV, as in HSE06. The band gap in HSE06 is 4.73 eV, and without phonons nothing is absorbed between the two.", "The transition across r²SCAN's least direct gap, at the zone-boundary point k = (0, 0, 1), is weak: its Kane energy 2|p|²/m is 0.19 eV, as a mean over polarisations (0.28 across c and 0.00 along c). That is summed over the 2 transitions within about 0.03 eV of the lowest. The first transition at that point whose mean Kane energy is 1 eV or more lies 1.45 eV higher.", "Direct absorption that is under 1 per μm, but can still matter in a thick piece, begins at the least direct gap of 5.12 eV.", "Some polarisation reaches 1 per μm at 6.01 eV, and at 6.36 eV all of them do, a spread of 0.35 eV. By axis, it is first reached at 6.36 eV across c and 6.01 eV along c.", "Up to 12 eV, the mean ε₂, smoothed by 0.1 eV, has peaks of 4.0 at 7.9 eV, 6.8 at 9.0 eV and 6.8 at 9.8 eV.", "The onsets share the error of HSE06's gap. In our tests on crystals other than halides to which it gave 4 to 6 eV, HSE06 missed 14 measured band gaps by 0.4 eV on average, nearly always too narrow, and 28 edges of absorption by as much, either way."]}, "run_times": {"this_property": ["Our DFT code, HSE06 single point with band energies (12 atoms, 49 k-points, bands at 5 k-points): 39 s on 16 vCPUs (Intel Xeon).", "Our DFT code, r²SCAN single point with independent-particle optics (12 atoms, 128 k-points, 64-point k-mesh for the optics, 88 bands, k·p interpolation between the k-points): 53 s on 4 vCPUs (Intel Xeon).", "Our DFT code, r²SCAN single point with independent-particle optics (12 atoms, 128 k-points, 1 k-point for the optics, 35 empty bands): 17 s on 4 vCPUs (Intel Xeon).", "Together these used 15 vCPU-minutes."]}}